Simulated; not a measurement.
{"formula": "FrCuPuS3", "space_group": "Cmcm", "property": "magnetic ground state among collinear orders", "method": {"name": "r²SCAN+rVV10", "program": "dft", "known_error": "On compounds of Ce, Yb and the actinides in our tests, it told rightly whether a magnet has a net moment or is an antiferromagnet in 29 of 41, and gave moments to 30 of 43 that have no magnetic order."}, "notes": ["The moments are spins alone, and a site's is that within a sphere whose radius is about 0.4 of its atom's shortest bond.", "A label such as S1 counts that element's sites, in the structure's order.", "The values with spin–orbit coupling rest on a further run, with no atom moved and the spins started along c. All the others leave it out. A small change in an actinide's spin doesn't show that the coupling matters little.", "Nearly all the compounds of Fr from which the hull is built are copies of like elements' compounds, so a missing competing phase is likelier than usual.", "A partly filled 5f shell has several states in r²SCAN, and a calculation can end in one that is up to 0.1 eV per atom above the lowest, with another gap and another ranking of the magnetic orders.", "The moments on plutonium are the spins alone, without the orbital moment, which opposes the spin and is usually as large or larger. The real moments on plutonium, and their order, may be quite different, or they may vanish. With five 5f electrons plutonium's real moment is about 1 μB at most, and with six it is zero, so a larger spin here doesn't mean a larger real moment.", "r²SCAN puts the filled 5f levels of plutonium too high and the empty ones too low, so the real gap may be much wider than r²SCAN's."], "caution": "Some of these results are doubtful; see the notes after them.", "values": {"magnetic_order": "ferromagnetic", "kind_of_order_is_decided_in_this_method": false, "net_moment_μB_per_formula_unit": 4.0, "magnetisation_T": 0.29, "site_moments_μB": {"Cu": -0.11, "Pu": 4.1, "S1": -0.08, "S2": -0.08}, "with_spin_orbit": {"sizes_of_spin_moments_μB": {"Pu": 3.89}, "net_spin_moment_μB_per_formula_unit": 3.86}, "without_it_on_the_same_k_points": {"sizes_of_spin_moments_μB": {"Pu": 4.1}, "net_spin_moment_μB_per_formula_unit": 4.0}, "list_of_orders": [{"order": "spins opposed in none of the Pu–Pu pairs at 4.01 Å, none at 5.15 Å and all at 7.96 Å", "energy_meV_per_magnetic_atom": -0.2}, {"order": "parallel spins", "energy_meV_per_magnetic_atom": 0}, {"order": "spins opposed in half of the Pu–Pu pairs at 4.01 Å, none at 5.15 Å and 1/4 at 7.96 Å", "energy_meV_per_magnetic_atom": 8.3}, {"order": "spins opposed in none of the Pu–Pu pairs at 4.01 Å, half at 5.15 Å and none at 7.96 Å", "energy_meV_per_magnetic_atom": 14.8}, {"order": "spins opposed in all of the Pu–Pu pairs at 4.01 Å, all at 5.15 Å and half at 7.96 Å", "energy_meV_per_magnetic_atom": 37}]}, "structure": {"cell": {"a": 4.007, "b": 15.414, "c": 10.302}, "sites": [["Fr", "4c", 0, 0.26, 0.25], ["Cu", "4c", 0, 0.5351, 0.25], ["Pu", "4a", 0, 0, 0], ["S", "4c", 0, 0.9504, 0.25], ["S", "8f", 0, 0.3893, 0.5588]], "relaxed_in": "r²SCAN+rVV10", "starting_structure": "a guess, made by putting other elements into another crystal's structure, with its cell estimated from like compounds, by learned potentials and a fit to DFT's volumes"}, "ground_state": {"method": "r²SCAN+rVV10", "program": "dft", "energy_above_hull_meV_per_atom": 0}, "notes_on_the_results": {"notes": ["By their coarse meshes of k-points, the list's energies can be several meV off.", "The magnetic order is undecided, since the lowest states are too close to rank with confidence. One of them has opposed spins and no net moment, and the values are for another. The pairs that S bridges at over 140° are Pu–S–Pu at 5.15 Å (147°).", "No state is clearly lower than this one, of those found from ten collinear starts. The list's distances and energies, per Pu, are from rougher runs with fewer k-points, on the structure relaxed from parallel spins. With the full k-points, and relaxed only where that promised a gain, the best other state lies 0.1 meV per Pu lower. That is so slight that parallel spins are shown by convention. The list leaves out further states, from +14.9 up."]}}